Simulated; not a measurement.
{"formula": "Sr4BiAsN", "space_group": "Cmcm", "property": "electric field gradients and quadrupole couplings", "method": {"name": "r²SCAN+rVV10", "program": "dft", "known_error": "In our tests on 74 crystals, none a known magnet or with a U, 83 quadrupole couplings lay typically 10% from the measured ones, but small ones can be far off, and in four salts with nearly degenerate d orbitals Fe's Mössbauer splittings were mostly 1.6 to 3 times too large."}, "notes": ["The gradients are for atoms at rest. Vzz is the tensor's principal value of largest size. A coupling is the size of eQVzz/h, for the isotope's tabulated quadrupole moment Q (Stone, IAEA, INDC(NDS)-0833, 2021, and for Bi arXiv:2503.19488). A site's number counts its element's sites in the structure's order. The gradients are calculated with harder PAW data than usual, which can change the gradients at elements other than Bi by about a tenth.", "Spin–orbit coupling is left out, which can move the gradients at and beside Bi. In our tests it moved some heavy elements' by next to nothing, and Bi's in Bi₂Se₃ by over half.", "The gradients are those of the magnetic state, whose order, uneven filling of the orbitals or slight distortion can give a site a gradient or an asymmetry that the structure's symmetry forbids. Where it makes a site's atoms differ, the largest is given. An NQR line leaves out the hyperfine field of that order, which would split it."], "caution": "Some of these results are doubtful; see the notes after them.", "values": {"sites": {"Sr1": {"Vzz_1e21_V_per_m2": -5.33, "asymmetry": 0.36, "isotope": "87Sr", "quadrupole_coupling_size_MHz": 39.3, "highest_NQR_line_MHz": 6.48}, "Sr2": {"Vzz_1e21_V_per_m2": -7.64, "asymmetry": 0.2, "isotope": "87Sr", "quadrupole_coupling_size_MHz": 56.4, "highest_NQR_line_MHz": 9.36}, "Sr3": {"Vzz_1e21_V_per_m2": -14.0, "asymmetry": 0.06, "isotope": "87Sr", "quadrupole_coupling_size_MHz": 103, "highest_NQR_line_MHz": 17.2}, "Bi": {"Vzz_1e21_V_per_m2": -2.41, "asymmetry": 0.38, "Vzz_axis": "along b (towards a neighbouring Sr)", "isotope": "209Bi", "quadrupole_coupling_size_MHz": 24.6, "highest_NQR_line_MHz": 4.05}, "As": {"Vzz_1e21_V_per_m2": -2.12, "asymmetry": 0.24, "isotope": "75As", "quadrupole_coupling_size_MHz": 15.9, "highest_NQR_line_MHz": 8.03}, "N": {"Vzz_1e21_V_per_m2": 0.4, "asymmetry": 0.05, "isotope": "14N", "quadrupole_coupling_size_MHz": 0.198, "highest_NQR_line_MHz": 0.151}}}, "structure": {"cell": {"a": 7.06, "b": 16.736, "c": 7.074}, "sites": [["Sr", "4c", 0, 0.0775, 0.25], ["Sr", "4c", 0, 0.4108, 0.25], ["Sr", "8d", 0.25, 0.25, 0], ["Bi", "4c", 0, 0.608, 0.25], ["As", "4c", 0, 0.8833, 0.25], ["N", "4c", 0, 0.2509, 0.25]], "relaxed_in": "r²SCAN+rVV10", "starting_structure": "a calculated one from the Alexandria database"}, "ground_state": {"method": "r²SCAN+rVV10", "program": "dft", "energy_above_hull_meV_per_atom": 106, "magnetic_order": "ferromagnetic", "kind_of_order_is_decided_in_this_method": false}, "notes_on_the_results": {"notes": ["At Bi, a coarser mesh of k-points changes the gradient by 13%.", "By Löwdin's projections, Bi's p orbital along the axis of Vzz holds 1.28 electrons, and the two across it 1.30 each on average. These counts move charge from anions to cations, so they compare only between sites with like neighbours, and to about 0.03 electron. In our tests an imbalance of under 0.2 electron followed the gradient poorly.", "At Sr1, Sr2, Sr3, As and N, a coarser mesh of k-points may change the gradient by up to a quarter, or by 0.04 × 10²¹ V/m² where it is small.", "The remaining notes are on the crystal's structure and ground state.", "The magnetic order is undecided, since the lowest states are too close to rank with confidence. DFT often gives a metal weak moments that the real one lacks, so this one's may not be real."]}, "run_times": {"this_property": ["r²SCAN+rVV10 single point with electric field gradients, 2 runs (14 atoms, spin-polarised, 800 eV cutoff): 2.4 min (200 k-points) and 3.3 min (480 k-points) on 16 vCPUs (Intel Xeon).", "r²SCAN+rVV10 single point (14 atoms, 200 k-points, spin-polarised): 71 s on 16 vCPUs (Intel Xeon).", "Together these used 1.8 vCPU-hours."]}}